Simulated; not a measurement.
{"formula": "BaSrAg2Se2F2", "space_group": "P4mm", "property": "large polarons", "method": {"name": "r²SCAN, by Fröhlich's model and Feynman's solution of it, from the band masses, the Born charges and the vibrations at Γ", "program": "dft", "known_error": "In our tests on six simple semiconductors and halides, the electrons' coupling lay within 20% of the value that follows from measurements in five (listed by Devreese, arXiv:cond-mat/0004497) and was half of it in CuCl (whose measured phonon we took from memory), and holes, edges of d or f bands and compounds of Pb, Bi or Po weren't tested."}, "notes": ["Spin–orbit coupling is left out. Where an edge is made of the levels of Se, other than s levels, it can change that carrier's mass severalfold, and the other values change with the mass.", "Masses are in electron masses, at the polar phonons' energy from each band edge, and α is the Fröhlich coupling. The model leaves out short-range forces, which can trap a carrier whatever its α.", "The remaining notes are on the crystal's structure and ground state.", "r²SCAN puts Cu's and Ag's filled d levels too high, so such a compound's gap is typically 0.6 to 1.1 eV too narrow, and can close."], "structure": {"cell": {"a": 4.256, "c": 9.424}, "sites": [["Ag", "2c", 0.5, 0, 0], ["Ba", "1a", 0, 0, 0.3513], ["Sr", "1b", 0.5, 0.5, 0.6582], ["Se", "1a", 0, 0, 0.8124], ["Se", "1b", 0.5, 0.5, 0.1905], ["F", "2c", 0.5, 0, 0.5182]], "relaxed_in": "r²SCAN", "starting_structure": "a calculated one from the Open Quantum Materials Database"}, "values": {"electron_frohlich_coupling": 1.72, "electron_polaron_binding_meV": 45, "electron_polaron_mass_m_e": 0.44, "hole_frohlich_coupling": 3.41, "hole_polaron_binding_meV": 94, "hole_polaron_mass_m_e": null, "mean_longitudinal_polar_phonon_meV": 25}, "ground_state": {"method": "r²SCAN", "program": "dft", "energy_above_hull_meV_per_atom": 7, "magnetic_order": "none"}, "notes_on_the_results": {"notes": ["ε∞ is 5.11 and ε₀ is 14.6, and 1/ε∞ − 1/ε₀, as a mean over directions, is 0.128. The longitudinal polar modes that screen most lie between 15 and 41 meV.", "Electrons, at Γ: the conductivity mass is 0.32, and α uses ⟨√m⟩² = 0.32. Summed over the polar modes, α is 1.72, and with a mean phonon of 25 meV the length √(ħ/2mω) is 21.7 Å. The polaron is bound by 44.8 meV, and its mass is 0.44.", "Holes, at Γ: the conductivity mass is 0.86, and α uses ⟨√m⟩² = 1.2, over 2 bands. Summed over the polar modes, α is 3.41, and with a mean phonon of 26 meV the length √(ħ/2mω) is 10.9 Å. The polaron is bound by 93.5 meV, and its mass is 2.2. With the band's anisotropy, the coupling adds to the polaron's mass, to first order, as α = 4.14 would in a round band. The bands' mixing, which is left out, would make the polaron heavier. By direction and band, the masses run from about 0.27 to 12 or more, so one mass stands for them only roughly. The band is no ellipsoid, and by a rough estimate its warping could change the polaron's mass by over a fifth. So the polaron's mass counts as no value.", "Each band within 0.12 eV of an edge is calculated out to 0.4 Å⁻¹ from it, and interpolated smoothly between the calculated directions. The conductivity mass is from the carriers' mean squared speed in those bands, by Boltzmann's weights. Their kT is set to two fifths of the phonons' energy, so that a parabolic band's current would be carried at that energy.", "For the coupling and the range of masses, a band is taken as a parabola in each direction, which understates α and the polaron's mass where it flattens further out. Where it doesn't reach the phonons' energy, the parabola is fitted where it comes nearest to that, and is rough. In the coupling, a split-off band counts by its Boltzmann factor at 300 K, or is left out if it's over 0.04 eV away and flat in some direction. A polaron's mass is the conductivity mass times the factor that Feynman's whole solution gives for the ellipsoid that best fits its band."]}, "run_times": {"this_property": ["r²SCAN DFPT Γ-point phonons, permittivity and Born charges with their ground state (8 atoms, 100 k-points, further k-points of its own for the field's response): 42 s on 16 vCPUs (AMD EPYC).", "r²SCAN single point with band energies (8 atoms, 64 k-points, bands at 49 k-points): 23 s on 4 vCPUs (Intel Xeon).", "r²SCAN single point with band energies (8 atoms, 64 k-points, bands at 169 k-points): 52 s on 4 vCPUs (Intel Xeon).", "Together these used 16 vCPU-minutes."]}}